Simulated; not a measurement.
{"formula": "CuPdP2O7", "space_group": "C2/c", "property": "relaxed structure and formation energy", "method": {"name": "r²SCAN+U (U = 3 eV on Cu)", "program": "dft", "known_error": "On oxides, oxysalts and halides of mono- and divalent Cu in our tests, each left out of the fit of its elements' energies, it missed measured formation enthalpies by 0.02 eV per atom on average. Its competing phases and elements may have used one too. Put on one zero, their energies agreed within 0.13 meV per atom in nine of ten, but about one magnetic run in fifty ended in another state."}, "notes": ["A learned potential took the relaxation's first steps, and DFT finished it. No distortion of lower symmetry was looked for, except any that an order of spins or orbitals brings, so the crystal may be unstable against one.", "The hull is built from a list of measured and predicted phases of these elements, in the same method. Most of those were relaxed by a learned potential and then loosely by DFT, which in a few left the potential's cell as it was.", "The energies of the metals with a U, and of O₂, F₂ and Cl₂, each have a shift that is fitted to measured formation enthalpies.", "A label such as O1 counts that element's sites, in the structure's order.", "Our list of phases has no other structure of this formula, so none was compared.", "In our tests on ten oxides and oxychlorides of divalent Cu, the gap in r²SCAN with a U missed measured ones by 0.4 eV on average, and was from 1.0 too narrow to 0.4 too wide.", "r²SCAN+U can choose the wrong magnetic order, or give one to a crystal that really has none.", "Where Cu is beyond divalent, the gap and the moments can be false: r²SCAN with a U gave both to LaCuO₃, whose films are paramagnetic metals (Wang et al., arXiv:2504.07369, 2025)."], "caution": "Some of these results are doubtful; see the notes after them.", "structure": {"cell": {"a": 12.959, "b": 5.145, "c": 8.156, "beta": 99.4}, "sites": [["Cu", "4c", 0.25, 0.25, 0], ["Pd", "4a", 0, 0, 0], ["P", "8f", 0.1114, 0.3716, 0.2657], ["O", "4e", 0, 0.5137, 0.25], ["O", "8f", 0.1126, 0.265, 0.0872], ["O", "8f", 0.1154, 0.159, 0.3957], ["O", "8f", 0.1941, 0.4238, 0.8006]], "relaxed_in": "r²SCAN+U (U = 3 eV on Cu)", "before_relaxation": {"source": "a guess, made by putting other elements into another crystal's structure, and relaxing or resizing it with learned potentials", "space_group": "C2/c", "cell": {"a": 12.907, "b": 5.145, "c": 8.201, "beta": 99.1}, "sites": [["Cu", "4c", 0.25, 0.25, 0], ["Pd", "4a", 0, 0, 0], ["P", "8f", 0.1118, 0.3726, 0.2648], ["O", "4e", 0, 0.5176, 0.25], ["O", "8f", 0.1132, 0.2707, 0.0856], ["O", "8f", 0.1142, 0.1546, 0.3895], ["O", "8f", 0.1959, 0.4263, 0.8022]]}}, "values": {"formation_energy_eV_per_atom": -1.83, "energy_above_hull_meV_per_atom": 0, "band_gap_eV": 1.31, "gap_is_direct": false, "least_direct_gap_eV": 1.43, "density_g_per_cm3": 4.26, "volume_Å3_per_atom": 12.19, "magnetic_order": "ferromagnetic", "kind_of_order_is_decided_in_this_method": false, "net_moment_μB_per_formula_unit": 1.0, "dimensions_of_bonding": 3, "is_polar": false, "nearest_neighbours_Å": {"P–O": 1.5, "Cu–O": 1.89, "Pd–O": 2.01}, "neighbours": {"Cu": "4 O (2 at 1.89 and 2 at 2.02 Å) [CuO₄ square]", "Pd": "4 O (2 at 2.01 and 2 at 2.04 Å) [PdO₄ square, angles 83 to 97°]", "P": "4 O at 1.50 to 1.60 Å", "O1": "2 P at 1.60 Å (126° apart)", "O2": "1 P at 1.56 Å, 1 Cu at 2.02 Å and 1 Pd at 2.04 Å", "O3": "1 P at 1.52 Å and 1 Pd at 2.01 Å (P–O–Pd 130°)", "O4": "1 P at 1.50 Å and 1 Cu at 1.89 Å (P–O–Cu 131°)"}, "shortest_distances_of_other_pairs_Å": {"Cu–Pd": 3.49}, "lowest_mixture_of_other_formulas": [{"formula": "Cu2P2O7", "space_group": "C2/c", "share_of_atoms": 0.5, "formation_energy_eV_per_atom": -1.918, "structure_is_from": "the Materials Project"}, {"formula": "Pd2P2O7", "space_group": "C2/c", "share_of_atoms": 0.5, "formation_energy_eV_per_atom": -1.732, "structure_is_from": "the Materials Project"}], "energy_above_that_mixture_meV_per_atom": -5}, "notes_on_the_results": {"notes": ["The lowest orders that were compared lie within 1 meV per magnetic atom of each other, so in this method the crystal would order only below about 10 K, if at all, unless other pairs of spins couple more strongly.", "The formation energy is relative to Cu's fitted energy, fcc Pd (ferromagnetic in r²SCAN, unlike the real metal; the moments lower it by about 10 meV per atom), black P (measured enthalpies usually start from red P or else from white P, which lies higher) and O₂'s fitted energy.", "The relaxed crystal is itself among the listed phases, one built by analogy with a form of HgPdP₂O₇.", "The magnetic order is undecided, since the lowest states are too close to rank with confidence.", "The gap depends on the order: in r²SCAN+U and on the same k-points, another state, with opposed spins and no net moment, has a gap that is 0.16 eV wider.", "Occupations of the d shells' natural orbitals, out of 1 for each spin, with U = 3 eV on Cu: Cu, majority 1.00 × 2, 0.99 × 2, 0.98 and minority 1.00 × 3, 0.99, 0.28.", "The electrons with a U may settle in several states, and this is the lowest that a search found in this cell.", "The band gap runs from the top of the valence bands at Γ in the majority spin to the bottom of the conduction bands at a point near k = (0.6, 0, −0.4) in the other. The least direct gap within one spin lies at Γ. Here k is in the reciprocal axes of the conventional cell."]}, "run_times": {"relaxation_and_ground_state": ["The learned potential PET-MAD, first guess at the structure, which DFT may not use (22 atoms): 13 s on 4 vCPUs (Intel Xeon).", "r²SCAN+U single point, 6 runs (22 atoms): from 15 s (36 k-points, light settings) to 26 s (36 k-points, spin-polarised) on 4 vCPUs (AMD EPYC), summing to 1.9 min.", "r²SCAN+U single point, 14 runs (spin-polarised): from 10 s (22 atoms, 48 k-points, light settings) to 60 s (44 atoms, 80 k-points) on 16 vCPUs (AMD EPYC), summing to 5.4 min.", "r²SCAN+U search for the lowest filling of the orbitals, 2 runs (22 atoms, 12 k-points, spin-polarised, light settings): 17 to 67 s each on 4 vCPUs (AMD EPYC).", "r²SCAN+U relaxation (22 atoms, 36 k-points, spin-polarised, 6 steps): 20 s on 16 vCPUs (AMD EPYC).", "r²SCAN+U single point with band energies, 2 runs (22 atoms, 160 k-points, spin-polarised): 21 s (bands at 25 k-points) and 32 s (bands at 87 k-points) on 16 vCPUs (AMD EPYC).", "Together these used 2.0 vCPU-hours."]}}